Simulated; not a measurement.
{"formula": "Mn2CoAl", "space_group": "F-43m", "property": "Bader charges", "method": {"name": "r²SCAN, with Bader's analysis of the density", "program": "our DFT code", "known_error": "In our tests on over 100 crystals, our DFT code's and VASP's mean charges of an element differed by 0.01 e in the median, and by about 0.3 e at most, in perchlorates, where our DFT code's match a calculation with all the electrons."}, "notes": ["Sites are numbered by element in the order of the structure's list, and are given only where an element's atoms differ by 0.05 e or more.", "A Bader charge is not an oxidation state: in a salt it's usually smaller, and in an alloy it also counts how the atoms share the space.", "Our own script averages the atoms' charges, and gives any maximum of the density on a bond between two like atoms of a non-metal or metalloid to those atoms.", "Electrons between the atoms, as in an electride, count as an atom's unless the density has a maximum there.", "The remaining notes are on the crystal's structure and ground state.", "A real form can lie above another if it is made at high pressure or temperature. DFT can also misrank two forms, as r²SCAN puts rutile above anatase, and hcp Co above bcc.", "r²SCAN puts the magnetic metals Cr, Fe and Co too low in energy beside many of their compounds, so one that has been made can seem unstable, most of all where that element is among its competing phases.", "r²SCAN can give a metal moments that are too large, or that the real one lacks, and can choose the wrong order.", "r²SCAN's large moments on Mn made several metals' volumes over 5% too large in our tests."], "caution": "The crystal's structure or ground state is in some doubt; see the notes after the results.", "structure": {"cell": {"a": 5.837}, "sites": [["Mn", "4a", 0, 0, 0], ["Mn", "4c", 0.25, 0.25, 0.25], ["Co", "4b", 0.5, 0.5, 0.5], ["Al", "4d", 0.75, 0.75, 0.75]], "relaxed_in": "r²SCAN", "starting_structure": "a calculated one from the Materials Project"}, "values": {"mean_charges_e": {"Mn": -0.13, "Co": -1.13, "Al": 1.4}, "charges_of_unlike_sites_e": {"Mn1": -0.53, "Mn2": 0.27}, "mean_basin_volumes_Å3": {"Mn": 13.2, "Co": 15.7, "Al": 7.6}}, "ground_state": {"method": "r²SCAN", "program": "our DFT code", "energy_above_hull_meV_per_atom": 29, "magnetic_order": "ferrimagnetic"}, "notes_on_the_results": {"notes": ["The remaining notes are on the crystal's structure and ground state.", "The crystal lies 29 meV per atom above another structure of this formula, one from our own calculations in space group Fm-3m."]}, "run_times": {"this_property": ["Our DFT code, r²SCAN single point with Bader charges (4 atoms, 16×16×16 k-mesh, spin-polarised): 26 s on 4 vCPUs (AMD EPYC)."]}}